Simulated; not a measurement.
{"formula": "Ca2Cu4Zn3Ga", "space_group": "P-4m2", "property": "relaxed structure and formation energy", "method": {"name": "r²SCAN", "program": "dft", "known_error": "On alloys and other crystals with few anions or none in our tests, it missed measured formation enthalpies by 0.05 eV per atom and volumes by 1.5% on average. Its competing phases and elements may have used any of our builds. Put on one zero, their energies agreed within 0.13 meV per atom in nine of ten, but about one magnetic run in fifty ended in another state."}, "notes": ["A learned potential took the relaxation's first steps, and DFT finished it. No distortion of lower symmetry was looked for, except any that an order of spins or orbitals brings, so the crystal may be unstable against one.", "The hull is built from a list of measured and predicted phases of these elements, in the same method. Most of those were relaxed by a learned potential and then loosely by DFT, which in a few left the potential's cell as it was.", "In our tests the cohesive energies of 22 transition metals missed by 0.4 eV per atom on average, and a compound carries its elements' errors in proportion.", "The states at the Fermi level are averaged over about 0.1 eV.", "A label such as Cu1 counts that element's sites, in the structure's order.", "The formation energy is relative to fcc Ca, fcc Cu, hcp Zn and α-Ga.", "Our list of phases has no other structure of this formula, so none was compared."], "structure": {"cell": {"a": 4.149, "c": 10.076}, "sites": [["Ca", "2g", 0, 0.5, 0.2483], ["Cu", "1a", 0, 0, 0], ["Cu", "1b", 0.5, 0.5, 0], ["Cu", "2g", 0, 0.5, 0.6328], ["Zn", "1c", 0.5, 0.5, 0.5], ["Zn", "2g", 0, 0.5, 0.8726], ["Ga", "1d", 0, 0, 0.5]], "relaxed_in": "r²SCAN", "before_relaxation": {"source": "a calculated one from the Alexandria database", "space_group": "P-4m2", "cell": {"a": 4.294, "c": 9.805}, "sites": [["Ca", "2g", 0, 0.5, 0.2456], ["Cu", "1a", 0, 0, 0], ["Cu", "1b", 0.5, 0.5, 0], ["Cu", "2g", 0, 0.5, 0.6276], ["Zn", "1c", 0.5, 0.5, 0.5], ["Zn", "2g", 0, 0.5, 0.8751], ["Ga", "1d", 0, 0, 0.5]]}}, "values": {"formation_energy_eV_per_atom": -0.2, "energy_above_hull_meV_per_atom": 69, "cohesive_energy_eV_per_atom": 2.9, "band_gap_eV": 0.0, "states_at_fermi_level_per_eV_per_atom": 0.42, "unenhanced_sommerfeld_coefficient_mJ_per_K2_per_mol_of_atoms": 1.0, "density_g_per_cm3": 5.75, "volume_Å3_per_atom": 17.34, "magnetic_order": "none", "dimensions_of_bonding": 3, "is_polar": false, "nearest_neighbours_Å": {"Cu–Zn": 2.42, "Cu–Ga": 2.47, "Ca–Cu": 3.17}, "neighbours": {"Ca": "8 Cu (4 at 3.17 and 4 at 3.25 Å), 6 Zn (4 at 3.18 and 2 at 3.28 Å) and 2 Ga at 3.28 Å", "Cu1 and Cu2": "4 Zn at 2.44 Å, 4 Cu at 2.93 Å and 4 Ca at 3.25 Å [distorted cuboctahedron]", "Cu3": "3 Zn (1 at 2.42 and 2 at 2.47 Å), 2 Ga at 2.47 Å and 4 Ca at 3.17 Å", "Zn1": "4 Cu at 2.47 Å, 4 Ga at 2.93 Å and 4 Ca at 3.28 Å [distorted cuboctahedron]", "Zn2": "5 Cu (1 at 2.42 and 4 at 2.44 Å) and 4 Ca at 3.18 Å", "Ga": "4 Cu at 2.47 Å, 4 Zn at 2.93 Å and 4 Ca at 3.28 Å [distorted cuboctahedron]"}, "shortest_distances_of_other_pairs_Å": {"Zn–Zn": 3.9}, "lowest_mixture_of_other_formulas": [{"formula": "Ca2Cu5Zn5", "space_group": "Pmmm", "share_of_atoms": 0.4, "formation_energy_eV_per_atom": -0.22, "structure_is_from": "Alexandria"}, {"formula": "Ca2Cu7Zn3", "space_group": "P2/m", "share_of_atoms": 0.4, "formation_energy_eV_per_atom": -0.181, "structure_is_by_analogy": true}, {"formula": "Ca2ZnGa3", "space_group": "Cm", "share_of_atoms": 0.2, "formation_energy_eV_per_atom": -0.546, "structure_is_from": "the Materials Project"}], "energy_above_that_mixture_meV_per_atom": 69}, "notes_on_the_results": {"notes": ["No lower state came from starting with parallel spins."]}, "run_times": {"relaxation_and_ground_state": ["The learned potential PET-MAD, first guess at the structure, which DFT may not use (10 atoms): 15 s on 4 vCPUs (AMD EPYC).", "r²SCAN single point, 5 runs (10 atoms): from 12 s (192 k-points, light settings) to 26 s (512 k-points) on 4 vCPUs (AMD EPYC), summing to 88 s.", "r²SCAN relaxation, 2 runs (10 atoms): 18 s (256 k-points, 8 steps) and 20 s (512 k-points, 7 steps) on 16 vCPUs (AMD EPYC).", "r²SCAN single point with band energies (10 atoms, 256 k-points, bands at 126 k-points): 17 s on 16 vCPUs (Intel Xeon).", "Together these used 22 vCPU-minutes."]}}